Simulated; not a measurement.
{"formula": "Cu2CoGeSe4", "space_group": "I-42m", "property": "orbital make-up of the electronic states", "method": {"name": "r²SCAN, with Löwdin's projections of the states", "program": "our DFT code", "known_error": "In our tests on 61 crystals, our DFT code and VASP agreed within 0.05 eV on a centre and 1 point on a share nine times in ten, but another choice of orbitals often changes a share by 10 to 60% of itself, and typically moves a centre by 0.1 eV, or by 0.3 for an early metal's d and 0.7 for a metal's p."}, "notes": ["Our DFT code projects the states on free atoms' orbitals, made orthogonal by Löwdin's method, and our own script averages over energy, so counts and shares are approximate.", "A shell's centre is the mean energy of the middle 80% of its filled states, over all its element's atoms, and its marks are the means around their 10% and 90% points. Its count includes its share of the bonds, so a formally empty shell has one too.", "Energies are from the valence-band top, and states are counted down to −12 eV, or −17 for Ge 4s, Ge 4p and Se 4p. A shell may have gaps between its marks, so its centre is a mean and needn't be a level. Weight in a distant band can pull a mark far out, and the centre too.", "The shares of the highest filled and the lowest empty state are means over any states that are degenerate with them. Those within 0.3 eV can differ, since a flatter band nearby can outweigh that state.", "The rest of the states lies in shells that aren't named, such as most elements' outer s, or in no orbital, as between the atoms. Most metals' empty p shells aren't projected on, so their neighbours' counts and shares take in part of that weight.", "These states are calculated without spin–orbit coupling, which would split Se 4p.", "The remaining notes are on the crystal's structure and ground state.", "r²SCAN can choose the wrong magnetic order, or give one to a crystal that really has none."], "caution": "The crystal's structure or ground state is in some doubt; see the notes after the results.", "values": {"filled_shells": {"Cu 3d": {"electrons_per_atom": 9.7, "centre_eV": -2.08, "lower_mark_eV": -3.8, "upper_mark_eV": -0.9}, "Co 3d": {"electrons_per_atom": 7.5, "centre_eV": -2.8, "lower_mark_eV": -4.8, "upper_mark_eV": -1.0}, "Ge 4s": {"electrons_per_atom": 1.4, "centre_eV": -9.89, "lower_mark_eV": -14.8, "upper_mark_eV": -5.2}, "Ge 4p": {"electrons_per_atom": 2.2, "centre_eV": null, "lower_mark_eV": null, "upper_mark_eV": -1.9}, "Se 4p": {"electrons_per_atom": 4.7, "centre_eV": -3.82, "lower_mark_eV": -6.0, "upper_mark_eV": -0.9}}, "shares_within_0.3_eV_of_the_valence_band_top_percent": {"Se 4p": 46, "Cu 3d": 34, "Co 3d": 15, "Ge 4p": 1, "the rest": 4}, "shares_within_0.3_eV_of_the_conduction_band_bottom_percent": {"Co 3d": 49, "Se 4p": 25, "Ge 4s": 9, "Cu 3d": 5, "Ge 4p": 2, "the rest": 9}, "shares_of_the_highest_filled_state_percent": {"Se 4p": 50, "Cu 3d": 32, "Co 3d": 15, "the rest": 3}, "shares_of_the_lowest_empty_state_percent": {"Se 4p": 43, "Ge 4s": 21, "Co 3d": 15, "Cu 3d": 9, "Ge 4p": 1, "the rest": 11}}, "structure": {"cell": {"a": 5.549, "c": 11.094}, "sites": [["Cu", "4d", 0, 0.5, 0.25], ["Co", "2a", 0, 0, 0], ["Ge", "2b", 0, 0, 0.5], ["Se", "8i", 0.2497, 0.2497, 0.1275]], "relaxed_in": "r²SCAN", "starting_structure": "a calculated one from the Alexandria database"}, "ground_state": {"method": "r²SCAN", "program": "our DFT code", "energy_above_hull_meV_per_atom": 12, "magnetic_order": "antiferromagnetic"}, "notes_on_the_results": {"notes": ["Part of Ge 4p lies far down, among the s bands, which pull its lower mark down to −13.9 eV, and can pull its centre too, which comes out at −6.02 eV, so neither is given as a value.", "The remaining notes are on the crystal's structure and ground state.", "Another structure of this formula, one from the Materials Project in space group I-4, lies 10 meV per atom below the crystal.", "Without a U, the gap in r²SCAN of a compound with moments on an open d shell can be several times too narrow."]}, "run_times": {"this_property": ["Our DFT code, r²SCAN single point with density of states (16 atoms, 6×6×6 k-mesh, 11×11×11 k-mesh for the density of states, spin-polarised): 11 min on 16 vCPUs (Intel Xeon)."]}}